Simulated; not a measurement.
{"property": "local vibrational modes of a defect", "host": "germanium", "formula": "Ge", "defect": "an interstitial O paired with an interstitial O", "symbol": "O_i–O_i", "charge": "0", "space_group_of_the_host": "Fd-3m", "series": ["Local modes of an interstitial O paired with another defect, in germanium", "Local modes of O_i–O_i in germanium, by charge", "Local modes of O_i–O_i(0) across hosts"], "method": "Every value is calculated by DFT, and not measured, in the plane-wave PAW program VASP 6.6.1, and is in the meta-GGA r²SCAN unless it's under another method's name. The cell has 64 sites, on the measured lattice (at 298 K, doi:10.1107/S0021889875010965), with a shifted 2×2×2 k-mesh, a cutoff of 500 eV and the PAW files Ge_d and O_GW_new. Each run began with a rough one in PBEsol. The form and spin that it starts from were the lowest at this charge in HSE06, in a search of many sites, shapes and spins in our DFT code, on an earlier build, in which this charge is stable for some Fermi levels. That leaves out states whose carrier spreads into the host's bands. Such a search misses a lower form in about 4% of cases. r²SCAN relaxed that start, and moved each light atom (O#2 and O#1) by ±0.02 Å along three axes. The other force constants began as the perfect supercell's in r²SCAN, with guessed springs for new bonds. Those that a local mode needs were then calculated, by further moves along it, until at least 95% of it lay along calculated moves. That analysis is by our own code. To compare methods, r²SCAN, the screened hybrid HSE06 and the GGAs PBEsol and RPBE were each set to relax the defect in a cell of 64 sites with one k-point, and to move it there along the highest of those modes, up to three (only the highest of a degenerate set), allowing for a small change in their shape. All keep that one lattice. Each method's own would change its values. There is no dispersion term, spin–orbit coupling, temperature or zero-point expansion of the lattice.", "lab_check": "For modes of heavier atoms, r²SCAN passed a check against 45 measured lines in semiconductors, with none in an oxide. It found no mode for one. Its harmonic values of the rest were 2.0% off on average and 9% at worst, and its changes between defects in one host were 8% off, with the right sign in 269 of the 270 that were over 3%. HSE06 was about 2% off, and PBEsol and RPBE 3 to 4% too low. Over both H and heavier atoms, 45 isotope shifts were 4.6% off. Most of the measured lines were read in abstracts, reviews and tables, and no mode in a gap of the host's bands was among them.", "known_error": "No larger cell was tried in this host. In silicon, a cell of this size with this k-mesh mostly gave wavenumbers up to 3% lower than one of 216 sites, and another structure for H beside Pt or Ag. Harder PAW files at 950 eV changed 115 defects' modes by 0.5% on average and 7% at most. Moving every atom changed three defects' by at most 0.2%. A mode near a band's edge can count as local in one cell and not in another, and one can be missed if it's weakly localised, above all in a gap, or if it lies mostly on a displaced neighbour. Under 1,000 cm⁻¹ HSE06's values, which come from its forces, are now and then rough. ", "definitions": "A local mode here lies outside the perfect crystal's phonon bands (over 1% above their top, or in a gap and 2.5% clear of them), and has at least 30% of its kinetic energy on the light atoms and their neighbours. The defect's other atoms may have modes of their own, which are given apart, and only where they were calculated and lie over 2% above the bands. The point group is that of the atoms within about 3 Å of the defect, to 0.05 Å. Modes that it makes degenerate are given as one, at their mean, since the cell's shape and its k-points can split them, and can lower the point group too. Wavenumbers are harmonic unless they're called anharmonic, and are for each element's commonest isotope. Whether a mode shows in infrared absorption or Raman scattering isn't calculated. A light atom's force constants and own wavenumbers are with every other atom held, along its three principal axes, and aren't lines of a spectrum. Its quartiles are those of the wavenumbers among which its kinetic energy along that axis is shared once all atoms move. Inside the host's bands these are rough, since they rest mostly on the perfect crystal's force constants, and are no sharp lines. A small v is a vacancy.", "structure_in_r²SCAN": {"shape": "One O lies between the sites, with 2 Ge at 1.77 to 1.80 Å. One O lies between the sites, with 2 Ge at 1.77 to 1.81 Å. Those two atoms are 2.61 Å apart.", "point_group": "Cs", "atoms_Å": {"O#1": "0.000 0.000 0.000", "O#2": "-1.439 -1.548 -1.536", "Ge#3": "-1.720 -0.308 -0.301", "Ge#4": "0.494 1.222 1.227", "Ge#5": "0.233 -2.027 -2.019"}, "largest_force_left_eV/Å": 0.009}, "electrons_in_r²SCAN": {"net_spin_μB": 0, "least_gap_within_one_spin_at_the_k_point_eV": 0.93, "energies_of_other_net_spins_above_it_unrelaxed_with_64_sites_and_one_k_point_eV": {"2 μB": 0.99}}, "top_of_the_host's_phonon_bands_in_r²SCAN": "297 cm⁻¹, from the force constants of a perfect cell of 216 sites.", "local_modes": [{"r²SCAN_wavenumber_cm⁻¹": 807, "degeneracy": 1, "lies": "172% above the host's phonon bands", "motion": "It's shared by O#1 and O#2.", "shares_of_its_kinetic_energy": {"O#1": 0.54, "O#2": 0.38, "Ge#3": 0.05, "Ge#4": 0.02}, "moves_for_a_longest_of_1": {"O#1": "0.73 0.49 0.49", "O#2": "0.33 -0.54 -0.54", "Ge#3": "-0.12 0.05 0.05", "Ge#4": "-0.03 -0.06 -0.06", "Ge#5": "-0.06 0.02 0.02"}, "changes_of_bonds_with_those_moves": {"O#2–Ge#3": 0.9, "O#2–Ge#5": -0.66, "O#1–Ge#3": 0.97, "O#1–Ge#4": -0.95}, "direction_of_O#1's_move": "11° from a ⟨111⟩ direction", "isotopes_in_r²SCAN": [{"change": "¹⁸O in place of ¹⁶O at O#2 and O#1", "wavenumber_cm⁻¹": 765, "shift_cm⁻¹": -42.2}], "by_method_with_64_sites_and_one_k_point_cm⁻¹": {"r²SCAN": 795, "HSE06": 818, "PBEsol": 743, "RPBE": 726}, "methods'_range_as_%_of_their_mean": 12.0}, {"r²SCAN_wavenumber_cm⁻¹": 770, "degeneracy": 1, "lies": "159% above the host's phonon bands", "motion": "It's shared by O#1 and O#2.", "shares_of_its_kinetic_energy": {"O#2": 0.54, "O#1": 0.36, "Ge#3": 0.07, "Ge#5": 0.02}, "moves_for_a_longest_of_1": {"O#1": "-0.62 -0.38 -0.38", "O#2": "0.58 -0.58 -0.58", "Ge#3": "0.07 0.10 0.10", "Ge#4": "0.02 0.05 0.05", "Ge#5": "-0.09 0.02 0.02"}, "changes_of_bonds_with_those_moves": {"O#2–Ge#3": 1.03, "O#2–Ge#5": -0.94, "O#1–Ge#3": -0.84, "O#1–Ge#4": 0.76}, "direction_of_O#2's_move": "0° from a ⟨111⟩ direction", "isotopes_in_r²SCAN": [{"change": "¹⁸O in place of ¹⁶O at O#2 and O#1", "wavenumber_cm⁻¹": 730, "shift_cm⁻¹": -39.4}], "by_method_with_64_sites_and_one_k_point_cm⁻¹": {"r²SCAN": 760, "HSE06": 781, "PBEsol": 710, "RPBE": 692}, "methods'_range_as_%_of_their_mean": 12.2}, {"r²SCAN_wavenumber_cm⁻¹": 543, "degeneracy": 1, "lies": "83% above the host's phonon bands", "motion": "It's shared by O#1 and O#2.", "shares_of_its_kinetic_energy": {"O#1": 0.46, "O#2": 0.29, "Ge#3": 0.14, "Ge#4": 0.07, "Ge#5": 0.04}, "moves_for_a_longest_of_1": {"O#1": "0.70 -0.50 -0.51", "O#2": "0.70 0.27 0.27", "Ge#3": "-0.23 -0.09 -0.09", "Ge#4": "0.03 0.12 0.12", "Ge#5": "-0.13 0.01 0.01"}, "changes_of_bonds_with_those_moves": {"O#2–Ge#3": -0.36, "O#2–Ge#5": -0.64, "O#1–Ge#3": 0.75, "O#1–Ge#4": 0.67}, "direction_of_O#1's_move": "9° from a ⟨111⟩ direction", "isotopes_in_r²SCAN": [{"change": "¹⁸O in place of ¹⁶O at O#2 and O#1", "wavenumber_cm⁻¹": 520, "shift_cm⁻¹": -23.0}], "by_method_with_64_sites_and_one_k_point_cm⁻¹": {"r²SCAN": 549, "HSE06": 549, "PBEsol": 529, "RPBE": 528}, "methods'_range_as_%_of_their_mean": 4.0}, {"r²SCAN_wavenumber_cm⁻¹": 493, "degeneracy": 1, "lies": "66% above the host's phonon bands", "motion": "It's shared by O#1 and O#2.", "shares_of_its_kinetic_energy": {"O#2": 0.46, "O#1": 0.24, "Ge#5": 0.12, "Ge#3": 0.12, "Ge#4": 0.07}, "moves_for_a_longest_of_1": {"O#1": "0.41 -0.42 -0.42", "O#2": "-0.85 -0.37 -0.37", "Ge#3": "-0.17 0.11 0.11", "Ge#4": "0.03 0.13 0.13", "Ge#5": "0.22 -0.05 -0.05"}, "changes_of_bonds_with_those_moves": {"O#2–Ge#3": 0.56, "O#2–Ge#5": 0.83, "O#1–Ge#3": 0.38, "O#1–Ge#4": 0.64}, "direction_of_O#2's_move": "23° from a ⟨111⟩ direction", "isotopes_in_r²SCAN": [{"change": "¹⁸O in place of ¹⁶O at O#2 and O#1", "wavenumber_cm⁻¹": 474, "shift_cm⁻¹": -19.3}]}], "light_atoms_in_r²SCAN": [{"atom": "O#2", "neighbours_Å": {"Ge#3": 1.773, "Ge#5": 1.805}, "angle_between_them_°": 121, "principal_axes": [{"axis": "-0.50 0.61 0.61", "force_constant_eV/Å²": 32.9, "own_wavenumber_cm⁻¹": 747, "quartiles_cm⁻¹": [770, 770, 810]}, {"axis": "0.87 0.35 0.35", "force_constant_eV/Å²": 12.7, "own_wavenumber_cm⁻¹": 465, "quartiles_cm⁻¹": [490, 490, 540]}, {"axis": "0.00 -0.71 0.71", "force_constant_eV/Å²": 1.42, "own_wavenumber_cm⁻¹": 155, "quartiles_cm⁻¹": [140, 140, 180]}]}, {"atom": "O#1", "neighbours_Å": {"Ge#3": 1.773, "Ge#4": 1.8}, "angle_between_them_°": 120, "principal_axes": [{"axis": "-0.73 -0.48 -0.48", "force_constant_eV/Å²": 33.4, "own_wavenumber_cm⁻¹": 753, "quartiles_cm⁻¹": [770, 810, 810]}, {"axis": "-0.68 0.52 0.52", "force_constant_eV/Å²": 11.8, "own_wavenumber_cm⁻¹": 448, "quartiles_cm⁻¹": [220, 490, 540]}, {"axis": "0.00 -0.71 0.70", "force_constant_eV/Å²": 1.43, "own_wavenumber_cm⁻¹": 156, "quartiles_cm⁻¹": [140, 140, 180]}]}], "bonds_by_method_with_64_sites_and_one_k_point_Å": {"mean from O#2 to Ge#3 and Ge#5": {"r²SCAN": 1.791, "HSE06": 1.779, "PBEsol": 1.804, "RPBE": 1.818}, "mean from O#1 to Ge#3 and Ge#4": {"r²SCAN": 1.789, "HSE06": 1.776, "PBEsol": 1.801, "RPBE": 1.815}}, "host_crystal": {"primitive_cell_Å": ["0.0000 2.8289 -2.8289", "-2.8285 -2.8288 0.0000", "0.0000 2.8289 2.8289"], "supercell_matrices": {"64 sites": [[2, 4, 2], [2, 0, 2], [2, 0, -2]]}}, "run_times": ["r²SCAN relaxation, force constants and local modes, in VASP, in the small cell, on a 2×2×2 k-mesh (66 atoms): 9,483 s on 32 vCPUs (AMD EPYC).", "r²SCAN relaxation and displacements, in VASP, in the small cell (66 atoms): 3,259 s on 16 vCPUs (AMD EPYC).", "HSE06 relaxation and displacements, in VASP, in the small cell (66 atoms): 4,458 s on 32 vCPUs (AMD EPYC).", "PBEsol relaxation and displacements, in VASP, in the small cell (66 atoms): 1,211 s on 16 vCPUs (AMD EPYC).", "RPBE relaxation and displacements, in VASP, in the small cell (66 atoms): 1,550 s on 16 vCPUs (Intel Xeon).", "r²SCAN single point at another spin, in VASP, in the small cell (66 atoms): 317 s on 32 vCPUs (Intel Xeon)."]}